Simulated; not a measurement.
{"formula": "Cs2AtBr7", "space_group": "I4/mmm", "property": "electric field gradients and quadrupole couplings", "method": {"name": "r²SCAN+rVV10", "program": "dft", "known_error": "In our tests on 74 crystals, 83 quadrupole couplings of various elements lay typically 10% from the measured ones, and within 25% four times in five, though small ones can be far off."}, "notes": ["The gradients are for atoms at rest. Vzz is the tensor's principal value of largest size. A coupling is the size of eQVzz/h, for the isotope's tabulated quadrupole moment Q (Stone, IAEA, INDC(NDS)-0833, 2021). A site's number counts its element's sites in the structure's order.", "Spin–orbit coupling is left out, which can move the gradients at and beside At. In our tests it moved some heavy elements' by next to nothing, and Bi's in Bi₂Se₃ by over half.", "We haven't compared a gradient at At with measurement, so the known error doesn't cover it.", "The remaining notes are on the crystal's structure and ground state.", "Nearly all the compounds of At from which the hull is built are copies of like elements' compounds, so a missing competing phase is likelier than usual.", "Spin–orbit coupling, left out unless a result names it, is strong in At. In our r²SCAN tests it raised four astatides' formation energies by 0.2 eV per At atom, lowered KAtF₄'s by as much, and narrowed the astatides' gaps by up to 0.9 eV.", "The gap of a halide in r²SCAN+rVV10 is typically 25 to 35% too narrow, by our tests.", "With spin–orbit coupling a gap in r²SCAN+rVV10 is usually too narrow, so it needn't be nearer the real one than the gap without."], "values": {"sites": {"Cs": {"Vzz_1e21_V_per_m2": 0.32, "asymmetry": 0.0, "isotope": "133Cs", "quadrupole_coupling_size_MHz": 0.026, "highest_NQR_line_MHz": 0.006}, "At": {"Vzz_1e21_V_per_m2": -310, "asymmetry": 0.0}, "Br1": {"Vzz_1e21_V_per_m2": 94.3, "asymmetry": 0.0, "Vzz_axis": "along c (towards a neighbouring Br)", "isotope": "79Br", "quadrupole_coupling_size_MHz": 704, "highest_NQR_line_MHz": 352}, "Br2": {"Vzz_1e21_V_per_m2": 47.5, "asymmetry": 0.0, "Vzz_axis": "along c (towards a neighbouring Br)", "isotope": "79Br", "quadrupole_coupling_size_MHz": 355, "highest_NQR_line_MHz": 177}, "Br3": {"Vzz_1e21_V_per_m2": 42.8, "asymmetry": 0.07, "Vzz_axis": "at right angles to c (towards a neighbouring At)", "isotope": "79Br", "quadrupole_coupling_size_MHz": 319, "highest_NQR_line_MHz": 160}}}, "structure": {"cell": {"a": 8.404, "c": 11.776}, "sites": [["Cs", "4d", 0, 0.5, 0.25], ["At", "2a", 0, 0, 0], ["Br", "2b", 0, 0, 0.5], ["Br", "4e", 0, 0, 0.2823], ["Br", "8h", 0.2311, 0.2311, 0]], "relaxed_in": "r²SCAN+rVV10", "starting_structure": "a guess, made by putting other elements into another crystal's structure, with its cell estimated from like compounds, by learned potentials and a fit to DFT's volumes"}, "ground_state": {"method": "r²SCAN+rVV10", "program": "dft", "energy_above_hull_meV_per_atom": 63, "magnetic_order": "none"}, "notes_on_the_results": {"notes": ["By Löwdin's projections, Br1's p orbital along the axis of Vzz holds 1.15 electrons, and the two across it 1.90 each on average; Br2's p orbital along the axis of Vzz holds 1.47 electrons, and the two across it 1.93 each on average; Br3's p orbital along the axis of Vzz holds 1.51 electrons, and the two across it 1.92 each on average. These counts move charge from anions to cations, so they compare only between sites with like neighbours, and to about 0.03 electron. In our tests such counts followed large changes of a gradient, but not always those of about 10%."]}, "run_times": {"this_property": ["r²SCAN+rVV10 single point with electric field gradients (10 atoms, 5×5×5 k-mesh): 42 s on 4 vCPUs (Intel Xeon).", "r²SCAN+rVV10 single point (10 atoms, 5×5×5 k-mesh): 33 s on 4 vCPUs (Intel Xeon).", "Together these used 5.0 vCPU-minutes."]}}